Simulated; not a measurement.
{"formula": "NbFeSb", "space_group": "F-43m", "property": "relaxed structure and ground state", "method": {"name": "RPBE", "program": "dft", "in_general": "The crystal is relaxed with density functional theory in a plane-wave PAW code, using RPBE, a GGA functional, with spin. DFT starts from a learned potential's guess (PET-MAD or PET-OMat) where that lies near the starting structure, and from the starting structure too where the guess goes far. A few collinear magnetic orders are tried wherever a moment survives, and the relaxation keeps the starting symmetry unless such an order lowers it. All this is at 0 K, for perfectly ordered crystals, without zero-point energy, spin–orbit coupling, a Hubbard U or long-range dispersion forces."}, "structure": {"cell": {"a": 5.994}, "sites": [["Nb", "4a", 0, 0, 0], ["Fe", "4c", 0.25, 0.25, 0.25], ["Sb", "4b", 0.5, 0.5, 0.5]], "relaxed_in": "RPBE", "starting_structure": "a calculated one from the Materials Project", "before_relaxation": {"space_group": "F-43m", "cell": {"a": 5.941}, "sites": [["Nb", "4a", 0, 0, 0], ["Fe", "4c", 0.25, 0.25, 0.25], ["Sb", "4b", 0.5, 0.5, 0.5]]}}, "values": {"volume_Å3_per_atom": 17.95, "density_g_per_cm3": 8.34, "formation_energy_eV_per_atom": -0.304, "band_gap_eV": 0.53, "least_direct_gap_eV": 1.13, "magnetic_order": "none"}, "notes_on_the_results": {"notes": ["Relaxed NbFeSb: space group F-43m, 3 atoms in the primitive cell, 17.95 Å³ per atom, 8.34 g/cm³", "Neighbours: Nb has 4 Fe at 2.60 Å and 6 Sb at 3.00 Å. Fe has 4 Nb at 2.60 Å and 4 Sb at 2.60 Å. Sb has 4 Fe at 2.60 Å and 6 Nb at 3.00 Å.", "Formation energy: −0.304 eV per atom, from bcc Nb (space group Im-3m), ferromagnetic bcc Fe (space group Im-3m) and rhombohedral Sb (space group R-3m).", "Magnetism: no moments survive from a start with parallel spins.", "Band gap (RPBE): 0.53 eV, indirect, from L to X. The least direct gap is 1.13 eV, at X."]}, "run_times": {"this_calculation": ["RPBE single point, 3 runs (3 atoms): from 4 s (6×6×6 k-mesh, spin-polarised) to 6 s (1,024 k-points) on 4 vCPUs, summing to 15 s.", "RPBE relaxation (3 atoms, 7×7×7 k-mesh, 5 steps): 6 s on 4 vCPUs (AMD EPYC).", "RPBE single point with band energies, 2 runs (3 atoms, 432 k-points): 3 s (bands at 20 k-points) and 6 s (bands at 98 k-points) on 4 vCPUs (AMD EPYC).", "Together these used 2.0 vCPU-minutes."]}}